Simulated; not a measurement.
{"formula": "BaNi2N4", "space_group": "Cmmm", "property": "optical response and colour of a metal", "method": {"name": "r²SCAN", "program": "dft", "known_error": "In our tests on 21 metals, its reflectance near 633 nm missed the measured one by 4 percentage points in the median, but by 19 to 28 in copper, TiN and AuAl₂, and in an earlier test by 38 in VN."}, "notes": ["The spectrum is that of independent particles, without local fields or spin–orbit coupling. The free electrons' damping isn't calculated, but taken as 0.1 eV. The transitions between bands are smeared by 0.1 eV, and their lifetimes, which would smooth peaks and dips, are left out.", "The lowest plasmon is taken as the first energy at which ε₁ rises through zero with an ε₂ under 2, or under 5 if that zero is sharp. The strongest peak of energy loss can lie far higher."], "caution": "Some of these results are doubtful; see the notes after them.", "values": {"unscreened_plasma_energy_of_free_electrons_eV": 4.07, "least_unscreened_plasma_energy_over_polarisations_eV": 1.17, "polarisation_of_plasmon_and_onset": "along c", "lowest_plasmon_eV": 6.72, "interband_onset_eV": null, "reflectance_percent": {"450 nm": 31, "550 nm": 40, "633 nm": 39, "650 nm": 38}, "permittivity_at_633_nm": {"ε1": 4.7, "ε2": 9.0}, "dip_in_reflectance": {"wavelength_nm": 450, "reflectance_percent": 31}, "interband_ε2": {"0.5 eV": 3.5, "0.75 eV": 3.8, "1 eV": 6.3, "1.25 eV": 11, "1.5 eV": 9.3, "2 eV": 9.3, "3 eV": 8.8, "5 eV": 3.0}, "colour_CIELAB": {"L*": 69, "a*": -1, "b*": 8, "C*": 8}, "sunlight_absorbed_by_an_opaque_piece_percent": 58, "daylight_through_a_10_nm_film_percent": 46, "width_of_hyperbolic_range_eV": 1.44, "absorption_of_a_small_sphere_in_water_um2_per_um3": {"400 to 700 nm": 21, "700 to 1350 nm": 8.2}, "mean_interband_ε2_from_800_to_2500_nm": 6.9}, "structure": {"cell": {"a": 4.853, "b": 9.332, "c": 4.602}, "sites": [["Ba", "2a", 0, 0, 0], ["Ni", "4j", 0, 0.3077, 0.5], ["N", "8n", 0, 0.332, 0.1289]], "relaxed_in": "r²SCAN", "starting_structure": "a calculated one from the Alexandria database"}, "ground_state": {"method": "r²SCAN", "program": "dft", "energy_above_hull_meV_per_atom": 25, "magnetic_order": "none"}, "notes_on_the_results": {"notes": ["A reflectance is a flat surface's at normal incidence, and the colour is that of its mirror reflection in daylight. They and ε are means over polarisations. The film is free-standing, and the sunlight is AM1.5G. The sphere is far smaller than the wavelength, and a value for a range is a mean over photon energy. The dip is the lowest clear local minimum from 390 to 750 nm, and its place is only rough.", "The crystal is so anisotropic that the film is calculated from the whole tensor of ε, and not from its mean. The film's value is the daylight that passes through flat grains which are much wider than the wavelength, averaged over all their orientations, for unpolarised light that falls face on. A single crystal 10 nm thick would pass 38 to 58%, depending on its orientation. A film whose grains are far smaller than its thickness would pass 42%, by Bruggeman's effective medium. We haven't tested either model of the grains against a measured film, and grains of a size between them can give a value outside both.", "The free electrons' plasma energy is 4.07 eV (1.4 along a, 1.2 along b and 6.8 along c). The plasmon is given for light polarised along c, where the crystal conducts best. That polarisation's ε₁ first rises through zero at 1.52 eV, but with an ε₂ of 7.4 that is too damped to count as a plasmon. The lowest zero that is sharp, or has little loss, is the plasmon at 6.72 eV. By axis, the lowest plasmons are: none under 8 eV (a zero at 0.33 eV is too damped) along a, none under 8 eV (a zero at 0.32 eV is too damped) along b and 6.72 eV (a zero at 1.52 eV is too damped) along c.", "Up to 8 eV, the mean ε₂ of the transitions between bands has local peaks of 11 at 1.3 eV and 12 at 2.2 eV. For light polarised along c, the ε₂ of the transitions between bands is already over 1 at 0.3 eV, the lowest energy that is looked at, so no onset is given. But it falls under 1 higher up. Counting only energies below 5 eV, it stays there longest from 0.45 eV, and that stretch ends at 0.91 eV. A clear window, in which it stays under 1 just above the plasmon, is looked for only where the plasmon lies under 5 eV.", "At 633 nm, by axis, ε is −2.4 + 7.9i along a, 4.2 + 7.2i along b and 12 + 12i along c. Depending on the polarisation, it reflects 46% along a, 30% along b and 40% along c, a contrast of 16 points.", "Between 0.5 and 5 eV, a small sphere of it in water absorbs with its most prominent peak at 2.56 eV, where its cross-section for each volume is 25 μm² per μm³ and ε is 0.13 + 4.1i for the polarisation that absorbs most. By 5 eV that cross-section has risen further, to 126. The sphere's plasmon needs ε₁ near −3.5 and a small ε₂.", "From 3.19 eV to 4.63 eV the crystal is hyperbolic: ε₁ is negative for one polarisation and positive for another, and in both larger in size than ε₂. The loss matters least at 4.44 eV, where ε is 2.1 + 3.7i along a, 3.6 + 2.5i along b and −5.4 + 2.6i along c. Its lower end is set by the negative ε₁, and just beyond it ε is −14 + 14i along c. Its upper end is set by the positive ε₁, and just beyond it ε is 3.4 + 3.4i along b. The next widest such range is from 0.43 to 1.35 eV.", "Its free electrons move almost only along one direction. Such a metal often opens a gap by a Peierls distortion, which needs a larger cell or less symmetry than the relaxation allows."]}, "run_times": {"this_property": ["r²SCAN single point with independent-particle optics (7 atoms, 640 k-points, 320-point k-mesh for the optics, 82 bands, k·p interpolation between the k-points): 64 s on 4 vCPUs (AMD EPYC)."]}}